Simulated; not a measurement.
{"material": "amorphous SiO₂/largely crystalline HfO₂ with an oxide layer of Hg", "family": "dipole layers between amorphous silica and largely crystalline hafnia", "design": {"dopant": "Hg", "codopant": null, "share": 50}, "added_cations_1e14_per_cm2": {"Hg": 7.26}, "method": "Learned potentials made this structure. NEP89 quenched the two films, and PET-MAD relaxed them, and then, with every mass set to 25 u, melted the middle of the stack at 5000 K, held it at 3200 K for 4.5 ps, cooled it to 1400 K in 9 ps and then to 100 K, and relaxed it. r²SCAN at 500 eV (PAW, Γ point, dipole correction) then relaxed it for up to 12 steps, towards 0.12 eV/Å. Atoms tagged 0 stayed where the potentials put them, and those tagged 2 moved as one body. The undoped stacks' and crystalline oxides' values were calculated beforehand in the DFT code, with the same PAW files. A threshold shift is the vacuum step of a blank, which is the same stack with a layer of HfO₂, less this stack's.", "check_against_measurements": "This method missed its check: for six elements, differences between mean shifts were 0.32 V off, where 0.25 was allowed and predicting no change gives 0.44. That supports a large change's direction, and not its size. The other quantities are unchecked. No measured shift was compared for Hg.", "limits": "There is no silicon channel, gate metal or fixed charge, and the layer was put at the interface by hand. The potentials have no explicit long-range electrostatics. PET-MAD's energies favour large dipoles more than r²SCAN's do, so it probably exaggerates differences between layers. The slab's free faces can set its gap. The melt's height is fixed by an assumed volume for each oxide, which the added thickness mostly repeats.", "note": "This is one small glass. Its step scatters from glass to glass by 0.6 to 1.2 V, depending on the layer, so only the mean of many is a prediction. A state's shares are as the DFT code divides it among the atoms, and another division would give other shares.", "zero_of_the_shifts": "The blank only adds HfO₂ to HfO₂, which should shift nothing, yet its vacuum step lies 0.26 ± 0.05 V from that of the stack with no layer, for an unknown cause. So the zero of these shifts is unsure by about that much, and those from the blank were mostly more negative than the measured ones.", "r2SCAN": {"vacuum_step_hafnia_less_silica_eV": -1.022, "slab_gap_eV": 1.531, "highest_filled_state_shares": {"Si": 0.0, "O": 0.85, "Hf": 0.04, "Hg": 0.11}, "lowest_empty_state_shares": {"Si": 0.04, "O": 0.49, "Hf": 0.01, "Hg": 0.46}, "threshold_shift_V": -1.282, "largest_force_left_eV_per_angstrom": 0.341, "dopants": {"Hg": {"effective_coordination_number": 3.03, "oxygen_bond_angstrom": 2.15, "share_of_its_oxygens_on_Si": 0.57, "share_of_its_oxygens_on_Hf": 0.57}}, "Si_O_Si_bridges": 41, "oxygens_on_one_Si": 14, "O_O_bonds": 0}, "structure_from_the_learned_potentials": {"cell_angstrom": [10.5, 10.5, 29.0], "elements": "Si O Si Si Si O O Si O O Si O O O O O Si O Si O O O O Si O Si Si O O O O Si O O O Si Si Si O O O Si Si Si Si O Si O O O O O O Si O O Si O O O O O O O O O Si O O Si O O Hf Hf O O O O Hf O Hf O O O O O O O Hf O O O O Hf Hf O O O Hf Hf O O Hf Hf O O O Hf O O O O O O O Hf Hf O Hf O O O O O O O O Hf O Hf O Hf Hf O O Hf O Hf O Hf O Hf Hf O O O O Hg O Hg Hg Hg Hg Hg O O Hg O Hg O", "tags": "0001010000011000011101010110001101000011101101101010110000110100111010112122212111221112112122221221222122112211222122111122111212112112212211111111111111111111", "positions_angstrom": [[4.517, 4.554, 6.219], [3.075, 4.313, 6.912], [4.161, 9.939, 6.236], [4.085, 1.641, 14.234], [8.043, 7.101, 6.302], [4.384, 0.702, 10.227], [4.951, 3.144, 5.562], [3.866, 0.668, 8.717], [1.1, 3.578, 8.579], [8.564, 9.489, 8.668], [5.426, 1.963, 6.579], [9.414, 0.254, 10.8], [2.663, 2.352, 13.84], [9.339, 2.092, 8.307], [1.422, 2.11, 6.472], [8.844, 5.83, 5.705], [1.598, 0.598, 7.052], [4.742, 1.111, 12.827], [3.913, 0.217, 11.719], [10.127, 9.755, 12.968], [9.036, 8.365, 6.364], [4.219, 4.829, 11.172], [6.899, 2.22, 7.145], [8.688, 4.676, 11.344], [2.257, 0.732, 8.531], [5.738, 5.483, 11.098], [9.139, 9.218, 10.218], [7.51, 6.721, 7.799], [4.508, 1.939, 7.933], [8.569, 0.456, 6.41], [8.023, 8.454, 11.07], [0.331, 6.887, 11.186], [5.689, 4.797, 7.326], [8.515, 5.513, 18.711], [2.621, 10.382, 6.017], [6.006, 6.187, 8.098], [9.541, 4.578, 6.421], [8.461, 1.982, 6.926], [5.221, 2.597, 14.959], [5.698, 6.275, 9.667], [0.011, 8.271, 10.339], [9.264, 9.726, 7.2], [2.637, 4.93, 11.597], [7.253, 8.23, 16.23], [1.624, 3.633, 7.026], [0.253, 1.862, 12.659], [9.639, 0.672, 12.376], [5.227, 0.574, 5.764], [3.849, 0.445, 15.286], [0.638, 4.596, 6.162], [4.195, 9.161, 11.909], [5.017, 7.252, 7.377], [8.277, 1.272, 13.066], [1.59, 6.478, 13.922], [9.304, 4.631, 8.054], [4.519, 5.859, 5.228], [5.155, 7.275, 5.751], [0.322, 10.137, 7.245], [1.671, 5.974, 10.743], [9.484, 6.024, 10.912], [6.736, 7.377, 5.367], [0.646, 7.173, 12.766], [4.384, 8.617, 5.33], [4.37, 9.854, 7.876], [9.519, 3.525, 10.475], [2.074, 3.394, 11.47], [1.83, 2.125, 12.437], [8.979, 3.137, 5.904], [7.08, 4.514, 10.876], [10.008, 3.449, 8.939], [2.369, 0.698, 11.847], [8.735, 4.564, 12.925], [3.682, 2.868, 22.252], [4.14, 7.378, 15.895], [8.926, 1.457, 21.767], [3.685, 1.496, 23.726], [1.935, 3.986, 21.95], [3.963, 7.794, 19.958], [0.184, 2.871, 22.247], [6.744, 7.928, 17.754], [5.358, 1.939, 19.501], [4.934, 5.541, 15.827], [5.431, 1.457, 21.766], [3.68, 6.755, 23.697], [8.494, 7.2, 15.944], [4.124, 0.136, 19.42], [8.884, 9.318, 18.647], [1.938, 9.242, 21.938], [5.54, 8.956, 19.113], [0.624, 5.872, 15.074], [7.183, 4.316, 23.77], [0.187, 7.809, 20.192], [3.68, 4.313, 23.772], [0.186, 8.126, 22.218], [5.431, 5.464, 23.336], [8.931, 3.983, 21.955], [0.069, 0.218, 20.146], [3.689, 9.552, 23.756], [8.936, 0.201, 23.344], [9.037, 3.616, 19.114], [5.431, 3.984, 21.96], [0.185, 4.316, 23.765], [7.186, 8.122, 22.222], [1.891, 7.233, 18.994], [0.182, 6.756, 23.69], [5.428, 6.711, 21.744], [3.591, 2.73, 20.132], [8.91, 7.37, 19.385], [5.44, 9.24, 21.941], [1.935, 6.715, 21.74], [2.295, 5.302, 19.41], [2.97, 6.927, 17.372], [7.18, 1.498, 23.727], [0.187, 9.553, 23.756], [0.185, 1.497, 23.717], [8.636, 0.585, 19.716], [3.687, 8.123, 22.22], [7.18, 6.756, 23.699], [4.735, 3.782, 16.693], [2.106, 9.301, 18.709], [6.042, 7.946, 15.178], [1.61, 10.068, 16.295], [8.927, 6.712, 21.741], [7.19, 9.553, 23.761], [7.121, 8.02, 20.181], [2.877, 3.706, 17.008], [0.186, 3.14, 20.114], [1.934, 5.464, 23.329], [0.07, 7.015, 17.861], [7.18, 2.87, 22.253], [8.898, 1.824, 18.244], [3.357, 0.189, 17.298], [8.933, 5.464, 23.331], [7.805, 9.78, 16.022], [6.63, 0.169, 19.451], [5.438, 0.202, 23.345], [1.939, 1.459, 21.765], [9.8, 5.689, 16.512], [8.935, 9.241, 21.939], [1.938, 0.202, 23.342], [2.483, 5.339, 13.16], [1.784, 3.572, 18.68], [1.97, 0.366, 19.963], [5.468, 4.004, 18.563], [7.318, 2.691, 20.124], [1.983, 1.476, 18.326], [8.265, 4.413, 15.731], [8.416, 2.829, 14.425], [4.546, 9.087, 17.244], [0.786, 9.832, 14.519], [4.811, 5.697, 19.651], [10.46, 9.705, 17.455], [6.131, 8.777, 11.512], [6.465, 0.768, 15.73], [5.986, 6.393, 12.392], [2.663, 7.526, 14.555], [7.111, 5.822, 14.201], [0.043, 4.102, 17.687], [6.955, 1.713, 10.715], [4.924, 1.69, 17.496]]}, "structure_after_r2SCAN": {"cell_angstrom": [10.5, 10.5, 29.0], "elements": "Si O Si Si Si O O Si O O Si O O O O O Si O Si O O O O Si O Si Si O O O O Si O O O Si Si Si O O O Si Si Si Si O Si O O O O O O Si O O Si O O O O O O O O O Si O O Si O O Hf Hf O O O O Hf O Hf O O O O O O O Hf O O O O Hf Hf O O O Hf Hf O O Hf Hf O O O Hf O O O O O O O Hf Hf O Hf O O O O O O O O Hf O Hf O Hf Hf O O Hf O Hf O Hf O Hf Hf O O O O Hg O Hg Hg Hg Hg Hg O O Hg O Hg O", "tags": "0001010000011000011101010110001101000011101101101010110000110100111010112122212111221112112122221221222122112211222122111122111212112112212211111111111111111111", "positions_angstrom": [[4.517, 4.554, 6.219], [3.075, 4.313, 6.912], [4.161, 9.939, 6.236], [4.035, 1.741, 14.212], [8.043, 7.101, 6.302], [4.43, 0.652, 10.214], [4.951, 3.144, 5.562], [3.866, 0.668, 8.717], [1.1, 3.578, 8.579], [8.564, 9.489, 8.668], [5.426, 1.963, 6.579], [9.223, 0.171, 10.845], [2.568, 2.323, 13.761], [9.339, 2.092, 8.307], [1.422, 2.11, 6.472], [8.844, 5.83, 5.705], [1.598, 0.598, 7.052], [4.734, 1.251, 12.728], [3.904, 0.215, 11.681], [10.108, 9.648, 12.94], [9.036, 8.365, 6.364], [4.064, 4.788, 10.978], [6.899, 2.22, 7.145], [8.489, 4.525, 11.316], [2.257, 0.732, 8.531], [5.583, 5.433, 11.012], [9.011, 9.145, 10.222], [7.51, 6.721, 7.799], [4.508, 1.939, 7.933], [8.569, 0.456, 6.41], [7.889, 8.33, 11.019], [0.181, 6.798, 11.252], [5.689, 4.797, 7.326], [8.65, 5.395, 18.558], [2.621, 10.382, 6.017], [6.006, 6.187, 8.098], [9.541, 4.578, 6.421], [8.461, 1.982, 6.926], [5.155, 2.798, 14.699], [5.671, 6.311, 9.657], [-0.158, 8.134, 10.354], [9.264, 9.726, 7.2], [2.498, 4.842, 11.476], [7.331, 8.054, 16.059], [1.624, 3.633, 7.026], [0.176, 1.759, 12.577], [9.565, 0.553, 12.387], [5.227, 0.574, 5.764], [3.85, 0.512, 15.196], [0.638, 4.596, 6.162], [4.16, 9.195, 12.06], [5.017, 7.252, 7.377], [8.274, 1.115, 13.255], [1.616, 6.363, 13.878], [9.304, 4.631, 8.054], [4.519, 5.859, 5.228], [5.155, 7.275, 5.751], [0.322, 10.137, 7.245], [1.436, 5.846, 10.69], [9.282, 5.931, 11.268], [6.736, 7.377, 5.367], [0.652, 7.124, 12.775], [4.384, 8.617, 5.33], [4.37, 9.854, 7.876], [9.451, 3.516, 10.458], [1.97, 3.295, 11.369], [1.747, 2.058, 12.376], [8.979, 3.137, 5.904], [6.882, 4.369, 10.738], [10.008, 3.449, 8.939], [2.356, 0.654, 11.793], [8.216, 4.036, 12.846], [3.749, 2.754, 22.114], [4.194, 7.329, 15.826], [8.992, 1.343, 21.629], [3.751, 1.382, 23.588], [2.002, 3.872, 21.812], [4.021, 7.714, 19.853], [0.25, 2.757, 22.11], [6.759, 7.821, 17.569], [5.457, 1.829, 19.43], [5.1, 5.51, 15.764], [5.498, 1.343, 21.628], [3.747, 6.642, 23.559], [8.48, 6.918, 15.772], [4.22, 0.059, 19.209], [8.932, 9.168, 18.54], [2.004, 9.128, 21.8], [5.592, 8.822, 18.988], [0.655, 5.693, 14.984], [7.25, 4.202, 23.633], [0.274, 7.684, 20.059], [3.746, 4.2, 23.634], [0.252, 8.012, 22.08], [5.498, 5.35, 23.198], [8.998, 3.869, 21.818], [0.153, 0.072, 19.998], [3.755, 9.438, 23.618], [9.002, 0.087, 23.206], [9.124, 3.456, 18.898], [5.497, 3.87, 21.822], [0.252, 4.202, 23.627], [7.252, 8.008, 22.084], [2.016, 7.112, 18.955], [0.249, 6.642, 23.552], [5.495, 6.597, 21.606], [3.648, 2.588, 19.982], [8.984, 7.24, 19.312], [5.507, 9.126, 21.803], [2.002, 6.602, 21.602], [2.455, 5.17, 19.285], [3.093, 6.812, 17.299], [7.247, 1.384, 23.59], [0.254, 9.439, 23.618], [0.251, 1.383, 23.579], [8.72, 0.448, 19.613], [3.754, 8.009, 22.082], [7.247, 6.642, 23.561], [4.863, 3.735, 16.591], [2.187, 9.185, 18.611], [6.098, 7.855, 15.0], [1.73, 9.757, 16.18], [8.994, 6.598, 21.603], [7.256, 9.439, 23.624], [7.17, 7.885, 20.037], [3.024, 3.568, 16.908], [0.239, 3.004, 19.955], [2.001, 5.35, 23.191], [0.192, 6.895, 17.737], [7.247, 2.756, 22.115], [8.958, 1.635, 18.075], [3.36, 0.081, 17.15], [8.999, 5.35, 23.193], [7.986, 9.554, 15.81], [6.706, 0.032, 19.297], [5.504, 0.088, 23.207], [2.005, 1.345, 21.627], [9.888, 5.552, 16.492], [9.002, 9.127, 21.801], [2.005, 0.088, 23.204], [2.45, 5.238, 13.038], [1.906, 3.443, 18.59], [2.048, 0.248, 19.847], [5.567, 3.86, 18.484], [7.415, 2.55, 19.978], [2.062, 1.352, 18.187], [8.362, 4.106, 15.948], [8.638, 2.499, 14.811], [4.601, 9.024, 17.082], [0.821, 9.674, 14.444], [4.971, 5.554, 19.616], [10.54, 9.485, 17.347], [6.059, 8.689, 11.63], [6.667, 0.43, 16.454], [5.88, 6.219, 12.36], [2.703, 7.391, 14.49], [6.999, 5.657, 14.271], [0.183, 3.949, 17.56], [6.524, 2.598, 12.487], [5.176, 1.608, 17.291]]}, "run_times": ["melt and quench of 2 cells with the learned potential PET-MAD, 64 runs (160 atoms): 2,447 to 7,797 s each on 4 vCPUs (AMD EPYC, Intel Xeon).", "r²SCAN relaxation, 121 runs (160 atoms): 114 to 1,939 s each on 16 vCPUs (AMD EPYC, Intel Xeon).", "HSE06 single point, 3 runs (160 atoms): 553 to 1,151 s each on 16 vCPUs (AMD EPYC, Intel Xeon)."]}